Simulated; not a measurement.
{"formula": "LiNpRh2", "space_group": "P4/mmm", "property": "magnetic ground state among collinear orders", "method": {"name": "r²SCAN", "program": "dft", "known_error": "On compounds of Ce, Yb and the actinides in our tests, it told rightly whether a magnet has a net moment or is an antiferromagnet in 29 of 41, and gave moments to 30 of 43 that have no magnetic order."}, "notes": ["The moments are spins alone, and a site's is that within a sphere whose radius is about 0.4 of its atom's shortest bond.", "The values with spin–orbit coupling rest on a further run, with no atom moved and the spins started along c. All the others leave it out. A small change in an actinide's spin doesn't show that the coupling matters little.", "A partly filled 5f shell has several states in r²SCAN, and a calculation can end in one that is up to 0.1 eV per atom above the lowest, with another gap and another ranking of the magnetic orders. In our tests, r²SCAN's volumes for metals with moments on uranium, plutonium or americium ran from 6% too small to 15% too large.", "The moments on neptunium are the spins alone, without the orbital moment, which opposes the spin and is usually as large or larger. The real moments on neptunium, and their order, may be quite different, and in many such metals they vanish.", "DFT can miss strong correlation in the 5f bands of neptunium, so the real states at the Fermi level may be quite different.", "r²SCAN can give a metal moments that are too large, or that the real one lacks, and can choose the wrong order."], "caution": "Some of these results are doubtful; see the notes after them.", "values": {"magnetic_order": "antiferromagnetic", "kind_of_order_is_decided_in_this_method": true, "net_moment_μB_per_formula_unit": 0.0, "site_moments_μB": {"Np": [2.87, -2.87], "Rh": [0.16, -0.16, 0.13, -0.13, 0.0]}, "with_spin_orbit": {"sizes_of_spin_moments_μB": {"Np": 2.64, "Rh": {"from": 0.0, "to": 0.14}}}, "without_it_on_the_same_k_points": {"sizes_of_spin_moments_μB": {"Np": 2.86, "Rh": {"from": 0.0, "to": 0.17}}}, "list_of_orders": [{"order": "the ground state's order (spins opposed in none of the Np–Np pairs at 3.65 Å and 1/4 at 4.20 Å)", "energy_meV_per_magnetic_atom": -1.2}, {"order": "parallel spins", "energy_meV_per_magnetic_atom": 0}, {"order": "spins opposed in all of the Np–Np pairs at 3.65 Å and half at 4.20 Å", "energy_meV_per_magnetic_atom": 10.1}, {"order": "spins opposed in half of the Np–Np pairs at 3.65 Å and half at 4.20 Å", "energy_meV_per_magnetic_atom": 19.1}]}, "structure": {"cell": {"a": 4.189, "c": 3.673}, "sites": [["Li", "1a", 0, 0, 0], ["Np", "1c", 0.5, 0.5, 0], ["Rh", "2e", 0, 0.5, 0.5]], "relaxed_in": "r²SCAN", "starting_structure": "a calculated one from the Open Quantum Materials Database"}, "ground_state": {"method": "r²SCAN", "program": "dft", "energy_above_hull_meV_per_atom": 0}, "notes_on_the_results": {"notes": ["By their coarse meshes of k-points, the list's energies can be several meV off.", "Spins are parallel out to 3.67 Å, and opposed in 1/4 of the Np–Np pairs at 4.19 Å and in 1/4 at 5.57 Å. The spins form (100) layers 4.2 Å apart, two up and two down.", "This is the lowest state found from ten collinear starts. The list's distances and energies, per Np, are from rougher runs with fewer k-points, on the structure relaxed from parallel spins. With the two compared states relaxed and with the full k-points, this state lies 4.7 meV per Np below parallel spins. The list leaves out further states, from +21 up.", "In its magnetic order, a distortion strains the crystal by up to 0.4%, which is averaged out in the structure that is given."]}}